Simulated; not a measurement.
{"formula": "Sr4GeP4", "space_group": "P4_2/nmc", "property": "spin–orbit splittings at the band edges", "method": {"name": "r²SCAN with spin–orbit coupling", "program": "dft", "known_error": "In our tests on 11 semiconductors with no atom heavier than tellurium, r²SCAN's split-off energies were typically 5% under the measured ones (in Carrier and Wei, arXiv:cond-mat/0403409), while its gaps are usually too narrow, and its spin splittings have had only one test against measurement (Sakano et al., arXiv:1205.3005)."}, "notes": ["The bands, and so the gap, were made self-consistent with spin–orbit coupling, with no atom moved.", "The crystal has an inversion, which with time reversal keeps every level twofold, so no band's spins are split."], "caution": "The crystal's structure or ground state is in some doubt; see the notes after the results.", "structure": {"origin_choice": 2, "cell": {"a": 8.714, "c": 6.407}, "sites": [["Sr", "8g", 0.25, 0.0186, 0.5679], ["Ge", "2a", 0.75, 0.25, 0.75], ["P", "8g", 0.25, 0.5235, 0.0468]], "relaxed_in": "r²SCAN+rVV10", "starting_structure": "a calculated one from the Alexandria database"}, "values": {"r²SCAN_gap_without_the_coupling_eV": 0.59, "r²SCAN_gap_with_the_coupling_eV": 0.57, "valence_top_at": "Γ", "conduction_bottom_at": "Γ", "valence_spin_splitting_meV": 0, "valence_spin_splitting_coefficient_α_eV_Å": 0, "conduction_spin_splitting_meV": 0, "conduction_spin_splitting_coefficient_α_eV_Å": 0}, "ground_state": {"method": "r²SCAN+rVV10", "program": "dft", "energy_above_hull_meV_per_atom": 31, "magnetic_order": "none"}, "notes_on_the_results": {"notes": ["Without the coupling, neither edge is a threefold level that lies clear of the other bands, so no split-off energy is given.", "The remaining notes are on the crystal's structure and ground state.", "The crystal lies 31 meV per atom above another structure of this formula, one from the Materials Project in space group P-43n.", "At its size, the gap in r²SCAN+rVV10 is typically 20 to 40% too narrow, by our tests, and can be under half the real one."]}, "run_times": {"this_property": ["r²SCAN single point, 2 runs (18 atoms): 10 s (24 k-points) and 20 s (72 k-points) on 4 vCPUs (AMD EPYC).", "r²SCAN single point with band energies (18 atoms, 54 k-points, bands at 54 k-points): 12 s on 16 vCPUs (AMD EPYC).", "r²SCAN single point with band energies (18 atoms, 54 k-points, bands at 3 k-points): 17 s on 4 vCPUs (AMD EPYC).", "r²SCAN+SOC single point with band energies (18 atoms, 45 k-points, with a search for the band edges over many further k-points): 24 s on 16 vCPUs (AMD EPYC).", "Together these used 13 vCPU-minutes."]}}